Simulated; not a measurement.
{"formula": "NiPtSi2", "space_group": "P4mm", "property": "optical response and colour of a metal", "method": {"name": "r²SCAN", "program": "dft", "known_error": "In our tests on 21 metals, its reflectance near 633 nm missed the measured one by 4 percentage points in the median, but by 19 to 28 in copper, TiN and AuAl₂, and in an earlier test by 38 in VN."}, "notes": ["The spectrum is that of independent particles, without local fields or spin–orbit coupling. The free electrons' damping isn't calculated, but taken as 0.1 eV. The transitions between bands are smeared by 0.1 eV, and their lifetimes, which would smooth peaks and dips, are left out.", "A reflectance is a flat surface's at normal incidence, and the colour is that of its mirror reflection in daylight. They and ε are means over polarisations. The film is free-standing and has that mean ε, and the sunlight is AM1.5G. The sphere is far smaller than the wavelength, and a value for a range is a mean over photon energy.", "The lowest plasmon is taken as the first energy at which ε₁ rises through zero with an ε₂ under 2, or under 5 if that zero is sharp. The strongest peak of energy loss can lie far higher. Over 8 eV ε₁ often grazes zero, so the plasmon can be many eV wide, and another zero could have counted. Its energy hasn't been tested against measurement."], "structure": {"cell": {"a": 3.288, "c": 4.829}, "sites": [["Ni", "1a", 0, 0, 0], ["Pt", "1b", 0.5, 0.5, 0.3342], ["Si", "1a", 0, 0, 0.525], ["Si", "1b", 0.5, 0.5, 0.8383]], "relaxed_in": "r²SCAN", "starting_structure": "a calculated one from the Alexandria database"}, "values": {"unscreened_plasma_energy_of_free_electrons_eV": 4.73, "least_unscreened_plasma_energy_over_polarisations_eV": 4.5, "polarisation_of_plasmon_and_onset": "along c", "lowest_plasmon_eV": 22.2, "interband_onset_eV": null, "reflectance_percent": {"450 nm": 51, "550 nm": 53, "633 nm": 49, "650 nm": 48}, "permittivity_at_633_nm": {"ε1": 12, "ε2": 20}, "interband_ε2": {"0.5 eV": 12, "0.75 eV": 19, "1 eV": 24, "1.25 eV": 24, "1.5 eV": 19, "2 eV": 21, "3 eV": 18, "5 eV": 12}, "colour_CIELAB": {"L*": 77, "a*": -2, "b*": 1, "C*": 2}, "sunlight_absorbed_by_an_opaque_piece_percent": 47, "daylight_through_a_10_nm_film_percent": 19, "width_of_hyperbolic_range_eV": 0.0, "absorption_of_a_small_sphere_in_water_um2_per_um3": {"400 to 700 nm": 10, "700 to 1350 nm": 5.4}, "mean_interband_ε2_from_800_to_2500_nm": 20}, "ground_state": {"method": "r²SCAN", "program": "dft", "energy_above_hull_meV_per_atom": 127, "magnetic_order": "none"}, "notes_on_the_results": {"notes": ["The free electrons' plasma energy is 4.73 eV (4.5 across c and 5.1 along c). The plasmon is given for light polarised along c, where the crystal conducts best. That polarisation's ε₁ first rises through zero at 1.21 eV, but with an ε₂ of 16 that is too damped to count as a plasmon. The lowest zero that is sharp, or has little loss, is the plasmon at 22.20 eV.", "Up to 8 eV, the mean ε₂ of the transitions between bands has local peaks of 24 at 1.1 eV and 26 at 2.2 eV. For light polarised along c, the ε₂ of the transitions between bands is already over 1 at 0.3 eV, the lowest energy that is looked at, so no onset is given. A clear window, in which it stays under 1 just above the plasmon, is looked for only where the plasmon lies under 5 eV.", "At 633 nm, depending on the polarisation, it reflects 50% across c and 47% along c, a contrast of 3 points.", "The absorption of a small sphere of it in water has no strong, clear peak between 0.5 and 5 eV, but rises to 45 μm² per μm³ by 5 eV. The sphere's plasmon needs ε₁ near −3.5 and a small ε₂.", "From 3.79 eV to 4.51 eV, ε₁ is negative for one polarisation and positive for another, and that is the widest of several such stretches. But to count as hyperbolic it has to be larger in size than ε₂ in both, and no such range is 0.05 eV wide. Within that stretch it comes nearest at 4.19 eV, where ε is −1.9 + 12i across c and 2.8 + 17i along c.", "The remaining notes are on the crystal's structure and ground state.", "The crystal lies 127 meV per atom above another structure of this formula, one built by analogy with a form of NiPtGe₂, in space group P2_1/m."]}, "run_times": {"this_property": ["r²SCAN single point with independent-particle optics (4 atoms, 1,210 k-points, 28 empty bands): 8.6 min on 4 vCPUs (AMD EPYC)."]}}